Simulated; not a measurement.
{"formula": "Ag2MnV2Te6", "space_group": "C2/m", "property": "relaxed structure and formation energy", "method": {"name": "r²SCAN+rVV10", "program": "dft"}, "notes": ["A learned potential took the relaxation's first steps, and DFT finished it. No distortion of lower symmetry was looked for, except any that an order of spins or orbitals brings, so the crystal may be unstable against one.", "The values with spin–orbit coupling rest on a further run, with no atom moved and the spins started along c. All the others leave it out.", "The hull is built from a list of measured and predicted phases of these elements, in the same method. Most of those were relaxed by a learned potential and then loosely by DFT, which in a few left the potential's cell as it was.", "In our tests the cohesive energies of 22 transition metals missed by 0.4 eV per atom on average, and a compound carries its elements' errors in proportion.", "The states at the Fermi level are averaged over about 0.1 eV.", "A label such as Te1 counts that element's sites, in the structure's order.", "Our list of phases has no other structure of this formula, so none was compared.", "r²SCAN+rVV10 can give a metal moments that are too large, or that the real one lacks, and can choose the wrong order."], "caution": "Some of these results are doubtful; see the notes after them.", "structure": {"cell": {"a": 6.824, "b": 11.639, "c": 7.352, "beta": 105.77}, "sites": [["Ag", "4g", 0, 0.1777, 0], ["Mn", "2c", 0, 0, 0.5], ["V", "4h", 0, 0.3515, 0.5], ["Te", "4i", 0.2557, 0, 0.2613], ["Te", "8j", 0.2239, 0.1715, 0.7166]], "relaxed_in": "r²SCAN+rVV10", "before_relaxation": {"source": "a calculated one from the Alexandria database", "space_group": "C2/m", "cell": {"a": 6.808, "b": 11.632, "c": 7.517, "beta": 104.8}, "sites": [["Ag", "4g", 0, 0.1827, 0], ["Mn", "2c", 0, 0, 0.5], ["V", "4h", 0, 0.3545, 0.5], ["Te", "4i", 0.2543, 0, 0.2662], ["Te", "8j", 0.219, 0.1737, 0.7087]]}}, "values": {"formation_energy_eV_per_atom": -0.32, "energy_above_hull_meV_per_atom": 104, "cohesive_energy_eV_per_atom": 3.47, "band_gap_eV": 0.0, "states_at_fermi_level_per_eV_per_atom": 0.33, "unenhanced_sommerfeld_coefficient_mJ_per_K2_per_mol_of_atoms": 0.78, "density_g_per_cm3": 6.73, "volume_Å3_per_atom": 25.55, "magnetic_order": "ferromagnetic", "kind_of_order_is_decided_in_this_method": false, "net_moment_μB_per_formula_unit": 7.34, "formation_energy_with_spin_orbit_eV_per_atom": -0.316, "band_gap_with_spin_orbit_eV": 0.0, "states_at_fermi_level_with_spin_orbit_per_eV_per_atom": 0.36, "dimensions_of_bonding": 3, "is_polar": false, "nearest_neighbours_Å": {"V–Te": 2.69, "Mn–Te": 2.74, "Ag–Te": 2.9}, "neighbours": {"Ag": "6 Te (2 at 2.90, 2 at 2.97 and 2 at 3.03 Å) [AgTe₆ octahedron, angles 79 to 108°]", "Mn": "6 Te (4 at 2.74 and 2 at 2.79 Å) [MnTe₆ octahedron, angles 87 to 93°]", "V": "6 Te (2 at 2.69, 2 at 2.79 and 2 at 2.82 Å) [VTe₆ octahedron, angles 84 to 100°]", "Te1": "2 V at 2.69 Å, 1 Mn at 2.79 Å and 2 Ag at 3.03 Å", "Te2": "1 Mn at 2.74 Å, 2 V at 2.79 and 2.82 Å and 2 Ag at 2.90 and 2.97 Å"}, "shortest_distances_of_other_pairs_Å": {"V–V": 3.46, "Ag–Ag": 3.8, "Mn–V": 3.83}, "lowest_mixture_of_other_formulas": [{"formula": "VTe2", "space_group": "Pa-3", "share_of_atoms": 0.545, "formation_energy_eV_per_atom": -0.547, "structure_is_by_analogy": true}, {"formula": "Ag2Te", "space_group": "P2_1/c", "share_of_atoms": 0.273, "formation_energy_eV_per_atom": -0.081, "structure_is_from": "the Materials Project"}, {"formula": "MnTe", "space_group": "P4/nmm", "share_of_atoms": 0.182, "formation_energy_eV_per_atom": -0.568, "structure_is_from": "our own calculations"}], "energy_above_that_mixture_meV_per_atom": 104}, "notes_on_the_results": {"notes": ["Through its 6 Te, Ag shares edges with 3 Ag, 2 Mn and 4 V, and corners with 2 Mn and 4 V. Through its 6 Te, Mn shares edges with 4 Ag and 6 V, and corners with 4 Ag. Through its 6 Te, V shares edges with 4 Ag, 3 Mn and 3 V, and corners with 4 Ag.", "The formation energy is relative to fcc Ag, antiferromagnetic δ-Mn (lower in r²SCAN+rVV10 than its usual form), bcc V and trigonal Te.", "The MnTe in the mixture lies 12 meV per atom below its usual form, which is in space group P6_3/mmc (COD 1537607).", "The magnetic order is undecided, since the lowest states are too close to rank with confidence."], "on_the_method": {"known_error": "On compounds with a large volume per atom in our tests, it missed measured formation enthalpies by 0.06 eV per atom and volumes by 1.7% on average. Its competing phases and elements may have used any of our builds. Put on one zero, their energies agreed within 0.13 meV per atom in nine of ten, but about one magnetic run in fifty ended in another state."}}, "run_times": {"relaxation_and_ground_state": ["The learned potential PET-OMat, first guess at the structure, which DFT may not use (11 atoms): 6 s on 4 vCPUs (AMD EPYC).", "r²SCAN+rVV10 single point (11 atoms, 32 k-points, spin-polarised): 22 s on 4 vCPUs (Intel Xeon).", "r²SCAN+rVV10 single point, 22 runs (spin-polarised): from 14 s (11 atoms, 180 k-points, light settings) to 2.1 min (22 atoms, 192 k-points) on 16 vCPUs, summing to 19 min.", "r²SCAN+rVV10 relaxation, 2 runs (spin-polarised): 61 s (11 atoms, 180 k-points, 7 steps) and 5.3 min (22 atoms, 192 k-points, 8 steps) on 16 vCPUs (Intel Xeon).", "r²SCAN+rVV10 single point with band energies (11 atoms, 384 k-points, bands at 222 k-points, spin-polarised): 66 s on 16 vCPUs (Intel Xeon).", "r²SCAN+rVV10 single point with density of states (11 atoms, 84 k-points, 672-point k-mesh for the density of states, spin-polarised): 63 s on 16 vCPUs (Intel Xeon).", "r²SCAN+rVV10+SOC single point with density of states (11 atoms, 84 k-points, 672-point k-mesh for the density of states): 2.3 min on 16 vCPUs (Intel Xeon).", "Together these used 8.0 vCPU-hours."]}}